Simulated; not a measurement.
{"step": "SiF3* → SiF2* + F*", "face": "TaSi₂(10-12)", "about": "Part of a network of reactions for the thermal atomic layer deposition of TaSi2 on itself. The slab was cut from the crystal at rev-vdW-DF2's lattice (a = 4.800, c = 6.586 Å), and is 7.6 Å thick, with its lowest 52% of atoms held and Si outermost. In rev-vdW-DF2 it had the lowest surface energy of 24 endings of 6 low-index faces that aren't polar, each in its smallest cell, at chemical potentials midway between those of the film's equilibria with its two neighbouring solids. In rev-vdW-DF2's tests of this slab with Cl, CO and an adatom, a finer k-mesh than the energies' moved an energy of adsorption by up to 0.009 eV (0.6%), a wider cell (where the site was the same) by 0.01 eV (0.7%), and more held layers by 0.06 eV (3.8%), where the percentages are of those energies' mean size.", "method": "Plane-wave PAW DFT in our DFT code. rev-vdW-DF2 made the structures and vibrations, from starts that learned potentials proposed, and r²SCAN+rVV10, optB88-vdW and RPBE are single points on those structures. optB88-vdW is close kin to rev-vdW-DF2, so their agreement shows little, and RPBE has no dispersion, so it binds large fragments too weakly. A star marks what is adsorbed. Each fragment is alone in its cell on a clean face, where a film that grows is crowded and rough. Energies are electronic, with no zero-point energy unless they say so. The slab is Ta27Si60, with its lowest 45 atoms held, in a cell of 1.53 nm² by 22.5 Å, with a dipole correction. Its k-mesh is 2×2 shifted for structures and 3×3 shifted for energies, which are extrapolated from a Gaussian smearing of 0.2 eV. Each energy had a search for lower electronic states. rev-vdW-DF2's also tested for a magnet, and the other methods have spin only where it found one. Wavenumbers are with the slab held still, so by the reduced mass the stretch of a bond to one of its atoms is too low, by up to about half where that atom is much the lighter. Reactants and products are each at their lowest found, and apart, from runs that aren't among those timed here. Atoms count as bonded within 1.22 times the sum of their covalent radii plus 0.1 Å, and hollows of different stacking aren't told apart.", "search": "The learned potential PET-MAD began 18 scans and 40 guesses with the bonds half made, and refined the lowest, which it also tried at 24 other places. Another learned potential climbed from 32 copies of the lowest tops. DFT tried 3 of the lowest paths, and a lower one may exist. Moves between sites and conformers are taken to be faster than the step. One calculator jumped between all these structures, which is the likely cause of any warning on its trajectory's energy.", "known_errors": ["Against 15 barriers of small molecules on Ru, Rh, Ir and NiAl, derived from measurements (three are those of functionals that match molecular beams, one of them RPBE), the mean absolute error was 0.41 eV (46% of the mean size) in rev-vdW-DF2, 0.50 (55%) in r²SCAN+rVV10, 0.35 (39%) in optB88-vdW and 0.16 (18%) in RPBE. On average rev-vdW-DF2 put the 7 from the gas 0.56 eV (77%) too low, the 5 splittings on the surface 0.29 eV (31%) too low and the 3 recombinations 0.28 eV (22%) too high. In rev-vdW-DF2, 29 differences between them of over 0.2 eV (0.87 on average) were 58% off, and 86% had the right sign. So rev-vdW-DF2 missed our pass mark (0.2 eV and 25%, with differences under 50% off and 85% right in sign). RPBE met it. Trends between faces are barely tested. No measured case had a halogen, a precursor or a large ligand, or was on Mo or a silicide.", "A random 162 steps were searched again on PET-MAD alone, about three times as hard and from another seed. In rev-vdW-DF2 its top was over 0.1 eV lower (about 14% of a typical barrier) in 24, and that much higher in 11. Only 10 of the lower ones were converged saddles that lead to the products, and those were at most 0.5 eV lower.", "As a test of the program alone, VASP made r²SCAN+rVV10 single points on the same structures for 1099 steps of smaller fragments without spin. Its barriers differed from our DFT code's by a mean 0.004 eV (0.6% of their mean size), and by at most 0.03."], "outcome": "The top is a saddle that was converged on DFT's forces, with a negative curvature along its mode. DFT relaxations from its two sides gave the structures before and after it. Those could stop at 0.05 eV/Å, so either may be a shelf and no true minimum.", "top_above_the_reactants_eV": {"rev-vdW-DF2": 0.22, "r²SCAN+rVV10": 0.22, "optB88-vdW": 0.26, "RPBE": 0.26, "range": "0.04 eV, 17% of their mean size (0.04 eV without RPBE)"}, "reaction_energy_eV": {"rev-vdW-DF2": 0.42, "r²SCAN+rVV10": 0.5, "optB88-vdW": 0.43, "RPBE": 0.38, "range": "0.12 eV, 28% of their mean size (0.08 eV without RPBE)", "signs": "agree"}, "rates": {"about": "By transition-state theory, at kT/h over the highest in free energy of the top and the two sides, with no tunnelling, diffusion or count of equivalent paths. Where two fragments meet, a constant is per site, and is to be multiplied by both coverages. The adsorbate's atoms vibrate harmonically on a rigid slab, with imaginary modes and those under 50 cm⁻¹ raised to that, which understates the entropy of what is loosely bound.", "°C": [200, 300, 400], "forward": {"rev-vdW-DF2_zero_point_change_to_the_top_eV": -0.03, "rev-vdW-DF2_prefactor_over_the_top_at_300_°C_per_s": "2.0e+12", "log10_rate_constant_per_s": {"rev-vdW-DF2": [9.0, 9.8, 10.4], "r²SCAN+rVV10": [8.1, 9.1, 9.8], "optB88-vdW": [8.8, 9.6, 10.3], "RPBE": [9.3, 10.1, 10.6], "range": [1.2, 1.0, 0.8], "range_without_RPBE": [0.9, 0.7, 0.6]}}, "backward": {"rev-vdW-DF2_zero_point_change_to_the_top_eV": 0.0, "rev-vdW-DF2_prefactor_over_the_top_at_300_°C_per_s": "1.3e+12", "log10_rate_constant_per_s": {"rev-vdW-DF2": [13.0, 13.1, 13.1], "r²SCAN+rVV10": [13.0, 13.1, 13.1], "optB88-vdW": [13.0, 13.1, 13.1], "RPBE": [13.0, 13.1, 13.1], "range": [0.0, 0.0, 0.0], "range_without_RPBE": [0.0, 0.0, 0.0]}}}, "in_rev-vdW-DF2": {"apart": {"SiF3*": "Si to 1 Ta", "F*": "F to 1 Si", "SiF2*": "Si to 1 Si and 1 Ta"}, "along_the_path": {"before": {"eV_against_the_top_on_the_structures_mesh": -0.03, "parting_Si2–F4_Å": 1.85, "bonded": "Si to 1 Si and 1 Ta; F to 1 Si"}, "top": {"eV_against_the_top_on_the_structures_mesh": 0.0, "parting_Si2–F4_Å": 2.25, "bonded": "Si to 1 Si and 1 Ta; F to 1 Si"}, "after": {"eV_against_the_top_on_the_structures_mesh": -0.03, "parting_Si2–F4_Å": 2.89, "bonded": "Si to 1 Si and 1 Ta; F to 1 Si"}}, "at_the_top": {"bonds_to_the_slab_Å": {"Si2–Ta(s)": [2.51], "Si2–Si(s)": [2.72], "F4–Si(s)": [1.71]}, "own_bonds_Å": {"F1–Si2": 1.6, "Si2–F3": 1.6, "Si2–F4": 2.25}, "bader_charge_e": -0.86, "bader_charges_e": {"F1": -0.85, "Si2": 1.71, "F3": -0.85, "F4": -0.87}, "work_function_eV": {"clean": 4.94, "with_it": 5.21}, "d_band_centre_of_the_bonded_atoms_when_clean_eV": 0.62, "largest_move_of_a_slab_atom_Å": 0.16, "wavenumbers_cm-1": "43i 36 83 98 150 185 191 267 366 514 827 872", "structure_Å": "F1 0.00 0.00 2.31; Si2 -1.34 -0.59 1.65; F3 -2.22 -0.95 2.93; F4 -0.32 -2.60 1.67; Ta(s) -2.06 -0.57 -0.75; Si(s) -0.49 -2.55 -0.03"}}, "notes": ["In rev-vdW-DF2, r²SCAN+rVV10, optB88-vdW, RPBE the top lies below the reactants or the products, so the barrier is only the rise to the higher of those."], "notes_on_the_results": {"doubts": ["The minimum just after the top lies 0.20 eV below the products apart, so the way back from there is that much higher."]}, "run_times": ["a search for a fragment's poses with the learned potential PET-MAD (91 atoms): 501 s on 16 vCPUs (AMD EPYC).", "a search for a step's saddles with the learned potential PET-MAD (91 atoms): 950 s on 16 vCPUs (AMD EPYC).", "rev-vdW-DF2 search for a saddle and its ends in our DFT code, with the learned potential PET-MAD choosing the steps, 2 runs (91 atoms): 515 to 727 s each on 16 vCPUs (AMD EPYC).", "rev-vdW-DF2 relaxation of a slab in our DFT code (87 atoms): 36 s on 16 vCPUs (AMD EPYC).", "rev-vdW-DF2 single point on a slab in our DFT code, with a search for lower electronic states, 3 runs (87 to 91 atoms): 24 to 327 s each on 16 vCPUs (AMD EPYC).", "r²SCAN+rVV10 single point on a slab in our DFT code, with a search for lower electronic states, 2 runs (87 to 91 atoms): 109 to 230 s each on 16 vCPUs (AMD EPYC).", "optB88-vdW single point on a slab in our DFT code, with a search for lower electronic states, 2 runs (87 to 91 atoms): 45 to 82 s each on 16 vCPUs (AMD EPYC).", "RPBE single point on a slab in our DFT code, with a search for lower electronic states, 2 runs (87 to 91 atoms): 39 to 64 s each on 16 vCPUs (AMD EPYC).", "searches for saddles and their ends with a learned potential, and not DFT (91 atoms): 22 s on one shared H100.", "rev-vdW-DF2 force constants of an adsorbate by finite differences in our DFT code (91 atoms): 584 s on 16 vCPUs (AMD EPYC)."]}